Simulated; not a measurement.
{"property": "core-level binding energies and their shifts (XPS)", "surface": "hydroxylated monoclinic HfO₂(001), with 7.6 bridging OH per nm²", "species": "What this step leaves on the surface.", "step": "First ligand exchange, on hydroxylated monoclinic HfO₂(001), with 7.6 bridging OH per nm²: TaCl₅ binds at O–H and loses Cl as HCl", "equation": "O–H* + TaCl₅ → O–TaCl₄* + HCl", "notation": "A star marks what is bound to the surface.", "molecules": ["TaCl₅, tantalum pentachloride", "HCl, hydrogen chloride"], "structure_from": "r²SCAN+rVV10 in our DFT code relaxed it, after a search with a learned potential. In that functional the step's energy is -1.95 eV, where a negative one is downhill. That doesn't show that the step occurs, and the product may have lower forms.", "series": ["Core levels after a step on several surfaces: TaCl₅ binds at X–H and loses Cl as HCl, changing the surface", "Core levels after a step on hydroxylated monoclinic HfO₂(001), with 7.6 bridging OH per nm²: TaL₅ binds at O–H and loses L as HL, changing the ligand L", "Core levels after a step on hydroxylated monoclinic HfO₂(001), with 7.6 bridging OH per nm²: TaCl₅ loses one Cl after another, the first as it arrives from the gas, changing the number of ligands already lost"], "slab": "The slab was cut from the bulk crystal, with 4 trilayers, of which the lowest is held. Water was split on it, at places that were sought with the learned potential PET-MAD and ranked in r²SCAN+rVV10. Its back has the same ending, which is held too. Here its cell has 72 O, 32 Hf, 15 H, Ta and 4 Cl in all, on 1.06 nm², which makes 0.95 of the added species per nm².", "definition": "A binding energy is the energy that takes one electron out of that atom's core shell, with the other electrons relaxed and the nuclei held, as in the main line of an X-ray photoelectron spectrum (XPS). It counts from the clean face's vacuum level, with the substrate's own lines held where they are on the clean face, as spectra are aligned in practice. A measured spectrum counts from the sample's Fermi level, and so lies several eV lower, so it's the distances between the lines here, the substrate's included, that compare with one. A shift is this line less the other, so that a positive one is a higher binding energy. Its initial-state part is the change in the depth of the shell's Kohn–Sham level without a hole, and its final-state part is the rest, which is negative where the hole is better screened. Satellites, multiplets and vibrations are left out.", "method": "Plane-wave PAW DFT in VASP 6.6.1, in r²SCAN, HSE06 and PBEsol, all on that one structure, with a cutoff of 450 eV, real-space projectors, Gaussian smearing of 0.05 eV, the Γ point, and the Coulomb kernel cut off across the vacuum. The PAW files are O, Hf_sv_GW, H, Ta_pv and Cl_GW. Each energy is the difference of two self-consistent total energies, with and without the hole (ΔSCF). The hole is spherical and has no spin, and the rest of the core is frozen. The runs have no spin. The electron leaves the slab. Our own classical correction turns the thin slab, with a hole in every cell, into a thick solid with one hole. It treats the hole as a charge in a layered dielectric (after Komsa and Pasquarello, Phys. Rev. Lett. 110, 095505, 2013), whose permittivity is the slab's own answer to a field in r²SCAN. With a hole the bands' fillings are held, with few or no empty bands, so VASP's warnings of too few bands and of their order are expected. The energy is minimised until a step gains under 3 meV, or for at most 16 steps (twice, if those still gain over 30), in PBEsol from the ground state's orbitals, and then in each other functional from the last one's. That aims at the state which grows out of the ground state, though where the hole pulls an empty level down, electrons can drift into it. Charges are Bader's, from critic2, and count the hole's own. They're only a rough guide to a shift, since a hole makes its atom's basin swell, and the border between two atoms of one element moves easily. So a species' gain of Bader electrons overstates what the hole draws from the slab, most of all where its atom is bonded to the surface. A bond here is a distance within about 0.4 Å of the sum of two covalent radii.", "scale": "The calculation gives only differences, so each functional is made to match one measured line of each element, which no shift depends on: Ta 4f7/2 at 21.6 eV from the Fermi level in tantalum (as given by the X-Ray Data Booklet), with HSE06 made to match r²SCAN on TaCl5 gas instead; Cl 2p3/2 at 207.39 eV in HCl gas (as given by Beach, 1985); Hf 4f7/2 at 14.2 eV from the Fermi level in hafnium (as given by the X-Ray Data Booklet), with HSE06 made to match r²SCAN on HfCl4 gas instead; O 1s at 539.9 eV in H2O gas (as given by Ozaki et al., 2016). ", "known_errors": "Our lab check was on OH, water and small molecules on oxides, half of them on TiO₂. r²SCAN missed 14 measured shifts between two lines of one element in one sample by 0.30 eV on average, or 11% of their mean size (HSE06 by 0.31 eV and PBEsol by 0.29 eV), and by 1.1 at most, and had the right sign in 14 of the 14 of 0.2 eV or more. It missed 4 distances between lines of unlike elements by 0.34 eV on average, or 0.16% (HSE06 by 0.26 eV and PBEsol by 0.53 eV), and by 0.5 at most. That met our own marks. It had no case like this one, with such a species on this sort of substrate, so these values' errors may be larger. A transition metal's own line in a compound is less sure: r²SCAN missed 6 measured shifts of Ti, Cr, Fe and Co between gases by 0.45 eV on average, or 18% (HSE06 by 0.30 eV). The scale of Ta and Hf is set in a metallic crystal, and carries over to other materials less well. On such scales r²SCAN's binding energies of gases were off from measurements by -0.1 to +0.1 eV for Sn, -1.2 to -0.3 eV for Ti, -1.1 to -0.3 eV for Cr, +0.3 to +0.4 eV for Fe and +0.2 to +0.9 eV for Co (at most 0.3%), and no other element was tested. A distance between such a line and another element's has that error too, and shifts between like compounds should be surer. On the molecules by which we chose the PAW files, r²SCAN's shifts differed on average from those of all-electron PySCF, whose whole core relaxes, by 0.19 eV for Ta (6%; 3 molecules; 0.07 eV in the final-state part alone), 0.09 eV for Cl (3%; 7 molecules; 0.03 eV in the final-state part alone), 0.04 eV for Hf (2%; 3 molecules; 0.25 eV in the final-state part alone) and 0.03 eV for O (2%; 8 molecules; 0.05 eV in the final-state part alone). In tests on a few insulators and semiconductors, a line moved by 0.03 eV on average and 0.16 at most with the holes twice as far apart, at the same coverage (21 holes, in PBEsol); by 0.03 eV on average and 0.10 at most with a thicker slab (9 holes, in PBEsol); by 0.01 eV on average and 0.08 at most with a finer k-mesh (15 holes, in PBEsol); by 0.03 eV on average and 0.13 at most with a cutoff of 600 eV and exact projectors (9 holes, in r²SCAN). Between our thin slabs of one compound, the distance of the substrate's own lines from each other varies by up to about 0.4 eV (0.7 in SrTiO₃). No shift of a surface species from a free molecule was checked against measurements, and such a one also has the error of the face's vacuum level. The lines are for this coverage, and include the field of the species in the other cells. In three PBEsol tests outside metals, a quarter of the coverage moved a line by 0.14 to 0.37 eV, or 14 to 27% of the species' change to the vacuum level. A line also depends on its structure: bonds 0.02 Å shorter moved one molecule's Hf 4f by 0.22 eV.", "doubts_on_the_structure": ["Each line's atom is described by its bonds in the structure that was used."], "substrate": {"about": "Its own lines are of a hole on one atom near the clean slab's middle, which is only 5 Å under its outermost atoms, moved by their initial-state shifts to the mean of that element's atoms there.", "binding_energy_eV": {"Hf 4f7/2": {"r²SCAN": 21.39, "HSE06": 21.39, "PBEsol": 21.0}, "O 1s": {"r²SCAN": 535.3, "HSE06": 535.31, "PBEsol": 535.4}}, "standard_deviation_of_those_atoms'_levels_in_r²SCAN_eV": {"Hf": 0.03, "O": 0.16}, "electronic_permittivity_in_the_slab's_middle_in_r²SCAN": 4.3, "change_of_the_vacuum_level_from_the_clean_face's_in_r²SCAN_eV": 1.01}, "lines": [{"line": "Ta 4f7/2", "atom": "Ta1", "which_is": "Ta in Cl4Ta, bonded to 4 Cl, and to 2 O of the surface", "atoms_like_it_with_itself": 1, "bond_lengths_ang": {"Cl": [2.3, 2.33, 2.41, 2.47], "surface O": [1.9, 2.02]}, "height_over_the_clean_face's_outermost_heavy_atom_ang": 1.5, "binding_energy_eV": {"r²SCAN": 31.65, "HSE06": 31.71, "PBEsol": 31.01}, "shifts": [{"from": "free TaCl5's Ta bonded to 5 Cl", "eV": {"r²SCAN": -2.2, "HSE06": -2.13, "PBEsol": -2.24}, "initial-state_part_in_r²SCAN_eV": -1.06, "final-state_part_in_r²SCAN_eV": -1.14}], "in_r²SCAN": {"bader_charge_without_and_with_the_hole_e": [2.67, 2.42], "species'_gain_of_bader_electrons_with_the_hole": 0.48, "correction_for_the_hole's_images_already_included_eV": 3.4}}, {"line": "Cl 2p3/2", "atom": "Cl2", "which_is": "Cl in Cl4Ta, bonded to Ta, and to Hf of the surface", "atoms_like_it_with_itself": 1, "bond_lengths_ang": {"Ta": [2.47], "surface Hf": [2.73]}, "height_over_the_clean_face's_outermost_heavy_atom_ang": 1.2, "binding_energy_eV": {"r²SCAN": 203.89, "HSE06": 203.94, "PBEsol": 203.88}, "shifts": [{"from": "free TaCl5's Cl bonded to Ta (the mean of 5 such atoms, at 205.97 eV in r²SCAN, which lie from 205.54 to 206.26)", "eV": {"r²SCAN": -2.08, "HSE06": -2.06, "PBEsol": -2.08}, "initial-state_part_in_r²SCAN_eV": -1.04, "final-state_part_in_r²SCAN_eV": -1.04}], "in_r²SCAN": {"bader_charge_without_and_with_the_hole_e": [-0.63, 0.03], "species'_gain_of_bader_electrons_with_the_hole": 0.2, "correction_for_the_hole's_images_already_included_eV": 3.35}}, {"line": "Cl 2p3/2", "atom": "Cl3", "which_is": "Cl in Cl4Ta, bonded to Ta", "atoms_like_it_with_itself": 1, "bond_lengths_ang": {"Ta": [2.41]}, "hydrogen_bonds": ["accepted from O, 2.53 Å from the H"], "height_over_the_clean_face's_outermost_heavy_atom_ang": 2.7, "binding_energy_eV": {"r²SCAN": 203.21, "HSE06": 203.27, "PBEsol": 203.23}, "shifts": [{"from": "free TaCl5's Cl bonded to Ta (the mean of 5 such atoms, at 205.97 eV in r²SCAN, which lie from 205.54 to 206.26)", "eV": {"r²SCAN": -2.76, "HSE06": -2.73, "PBEsol": -2.74}, "initial-state_part_in_r²SCAN_eV": -1.81, "final-state_part_in_r²SCAN_eV": -0.95}], "in_r²SCAN": {"bader_charge_without_and_with_the_hole_e": [-0.62, 0.06], "species'_gain_of_bader_electrons_with_the_hole": 0.23, "correction_for_the_hole's_images_already_included_eV": 3.53}}, {"line": "Cl 2p3/2", "atom": "Cl4", "which_is": "Cl in Cl4Ta, bonded to Ta", "atoms_like_it_with_itself": 2, "bond_lengths_ang": {"Ta": [2.3]}, "height_over_the_clean_face's_outermost_heavy_atom_ang": 3.1, "binding_energy_eV": {"r²SCAN": 203.81, "HSE06": 203.88, "PBEsol": 203.81}, "shifts": [{"from": "free TaCl5's Cl bonded to Ta (the mean of 5 such atoms, at 205.97 eV in r²SCAN, which lie from 205.54 to 206.26)", "eV": {"r²SCAN": -2.15, "HSE06": -2.12, "PBEsol": -2.16}, "initial-state_part_in_r²SCAN_eV": -1.18, "final-state_part_in_r²SCAN_eV": -0.97}], "in_r²SCAN": {"bader_charge_without_and_with_the_hole_e": [-0.53, 0.11], "species'_gain_of_bader_electrons_with_the_hole": 0.24, "range_of_the_like_atoms'_initial-state_shifts_from_this_one_eV": [0.0, 0.13], "correction_for_the_hole's_images_already_included_eV": 3.56}}, {"line": "Hf 4f7/2", "atom": "Hf5", "which_is": "surface Hf bonded to 6 O, and to Cl of the species", "atoms_like_it_with_itself": 1, "bond_lengths_ang": {"O": [2.05, 2.08, 2.11, 2.11, 2.11, 2.22], "species Cl": [2.73]}, "height_over_the_clean_face's_outermost_heavy_atom_ang": -1.1, "binding_energy_eV": {"r²SCAN": 21.7, "HSE06": 21.72, "PBEsol": 21.28}, "shifts": [{"from": "the substrate's own line", "eV": {"r²SCAN": 0.31, "HSE06": 0.33, "PBEsol": 0.27}, "initial-state_part_in_r²SCAN_eV": 0.21, "final-state_part_in_r²SCAN_eV": 0.1}], "in_r²SCAN": {"bader_charge_without_and_with_the_hole_e": [2.65, 2.78], "correction_for_the_hole's_images_already_included_eV": 3.11}}, {"line": "O 1s", "atom": "O6", "which_is": "surface O bonded to 2 Hf, and to Ta of the species", "atoms_like_it_with_itself": 2, "bond_lengths_ang": {"Hf": [2.24, 2.25], "species Ta": [1.9]}, "height_over_the_clean_face's_outermost_heavy_atom_ang": 0.1, "binding_energy_eV": {"r²SCAN": 535.54, "HSE06": 535.56, "PBEsol": 535.62}, "shifts": [{"from": "the substrate's own line", "eV": {"r²SCAN": 0.24, "HSE06": 0.25, "PBEsol": 0.22}, "initial-state_part_in_r²SCAN_eV": 0.36, "final-state_part_in_r²SCAN_eV": -0.12}], "in_r²SCAN": {"bader_charge_without_and_with_the_hole_e": [-1.21, -0.76], "correction_for_the_hole's_images_already_included_eV": 3.28}}], "agreement_of_the_functionals": {"shifts_whose_sign_they_agree_on": 6, "shifts_whose_sign_they_disagree_on": 0, "their_mean_span": "0.05 eV, or 3% of the shifts' mean size"}, "clean_face's_top_atoms'_binding_energies_in_r²SCAN_eV": ["O bonded to H and 2 Hf, 0.0 Å deep: 536.45", "Hf bonded to 6 O, 1.2 Å deep: 21.38", "Hf bonded to 7 O, 1.5 Å deep: 21.54", "O bonded to 2 Hf, 0.3 Å deep: 534.67", "O bonded to 3 Hf, 1.7 Å deep: 535.20", "O bonded to 4 Hf, 2.8 Å deep: 535.68", "O bonded to H and 2 Hf, 0.7 Å deep: 536.60"], "structure": {"about": "In Å, with z along the outward normal. The atoms with lines are numbered, and the rest of the species and the slab's nearest atoms follow.", "cell_ang": [[10.179, 0.0, 0.0], [0.0, 10.368, 0.0], [0.0, 0.0, 25.0]], "atoms": ["Ta1 0.00 0.00 0.00", "Cl2 2.17 -1.14 -0.27", "Cl3 -0.58 -1.99 1.23", "Cl4 1.05 1.25 1.62", "Hf5 1.15 -2.19 -2.58", "O6 0.21 1.27 -1.40", "Cl -2.18 0.69 0.47", "O -0.40 -1.10 -1.64", "O 2.35 -0.67 -3.24", "O 0.57 -3.65 -3.94", "O 2.96 -3.24 -2.28", "O 0.27 -3.75 -1.46", "O 0.05 -1.15 -4.21", "Hf -1.05 0.38 -3.03", "Hf 1.09 2.95 -2.62", "H -1.52 2.69 -1.85", "H 3.49 -2.78 -1.61", "H 0.11 -3.71 -0.51", "H 5.86 0.85 -0.90", "O 0.51 1.53 -3.99", "O -2.13 2.05 -2.30", "O -0.31 3.98 -1.72", "O 2.89 1.93 -2.07", "H -1.62 -2.65 -1.59", "O 4.90 -1.09 -1.74", "O 5.37 1.45 -1.47", "Hf 1.65 -0.04 -5.17", "Hf -0.96 -4.85 -2.87", "Hf -0.58 -2.66 -5.60", "H 3.50 2.49 -1.55", "O -2.21 -3.25 -2.08"]}, "run_times": ["the ground state of a slab in VASP, in PBEsol and then r²SCAN and then HSE06, with its answer to a field (124 atoms): 2,261 s on 16 vCPUs (Intel Xeon).", "a core hole of a slab in VASP, in PBEsol and then r²SCAN and then HSE06, 6 runs (124 atoms): 1,550 to 1,922 s each on 16 vCPUs (AMD EPYC)."]}